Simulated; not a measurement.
{"formula": "Sc3IrC4", "space_group": "C2/m", "property": "electric field gradients and quadrupole couplings", "method": {"name": "r²SCAN", "program": "dft", "known_error": "These runs use's own PAW data, which differ from the ground state's."}, "notes": ["The gradients are for atoms at rest. Vzz is the tensor's principal value of largest size. A coupling is the size of eQVzz/h, for the isotope's tabulated quadrupole moment Q (Stone, IAEA, INDC(NDS)-0833, 2021). A site's number counts its element's sites in the structure's order.", "Spin–orbit coupling is left out, which can move the gradients at and beside Ir. In our tests it moved some heavy elements' by next to nothing, and Bi's in Bi₂Se₃ by over half."], "caution": "Some of these results are doubtful; see the notes after them.", "values": {"sites": {"Sc1": {"Vzz_1e21_V_per_m2": 2.04, "asymmetry": 0.52, "isotope": "45Sc", "quadrupole_coupling_size_MHz": 10.9, "highest_NQR_line_MHz": 2.26}, "Sc2": {"Vzz_1e21_V_per_m2": -3.61, "asymmetry": 0.56, "isotope": "45Sc", "quadrupole_coupling_size_MHz": 19.2, "highest_NQR_line_MHz": 3.98}, "Sc3": {"Vzz_1e21_V_per_m2": -3.47, "asymmetry": 0.76, "isotope": "45Sc", "quadrupole_coupling_size_MHz": 18.4, "highest_NQR_line_MHz": 3.71}, "Ir": {"Vzz_1e21_V_per_m2": 17.2, "asymmetry": 0.31, "Vzz_axis": "at 87° to its shortest bond (to C)", "isotope": "191Ir", "quadrupole_coupling_size_MHz": 340, "highest_NQR_line_MHz": 173}, "C1": {"Vzz_1e21_V_per_m2": 1.83, "asymmetry": 0.89}, "C2": {"Vzz_1e21_V_per_m2": 1.85, "asymmetry": 0.87}}}, "structure": {"cell": {"a": 5.606, "b": 12.229, "c": 5.605, "beta": 104.78}, "sites": [["Sc", "4g", 0, 0.1896, 0], ["Sc", "4h", 0, 0.3087, 0.5], ["Sc", "4i", 0.238, 0, 0.7629], ["Ir", "4i", 0.271, 0, 0.2713], ["C", "8j", 0.081, 0.3713, 0.9186], ["C", "8j", 0.0816, 0.1277, 0.4188]], "relaxed_in": "r²SCAN", "starting_structure": "a measured one from the Crystallography Open Database"}, "ground_state": {"method": "r²SCAN", "program": "dft", "energy_above_hull_meV_per_atom": 0, "magnetic_order": "none"}, "notes_on_the_results": {"notes": ["By Löwdin's projections in the DFT code, Ir's d orbitals hold 7.75 electrons, and dxy + dx²−y² − (dxz + dyz)/2 − dz² is −0.28, with z along the axis of Vzz. These counts move charge from anions to cations, so they compare only between sites with like neighbours, and to about 0.03 electron. A positive imbalance makes Vzz more positive, but uneven p orbitals, which aren't counted, often outweigh it.", "The gradient at Ir is less sure than the known error says.", "At Sc1, Sc2, Sc3, C1 and C2, a coarser mesh of k-points may change the gradient by up to a quarter, or by 0.04 × 10²¹ V/m² where it is small.", "Where the asymmetry is near 1, Vzz's sign and axis say little."]}, "run_times": {"this_property": ["r²SCAN single point with electric field gradients (16 atoms, 1,080 k-points): 2.2 min on 4 vCPUs (Intel Xeon).", "r²SCAN single point with electric field gradients on a coarser k-mesh as a check (16 atoms, 480 k-points): 70 s on 4 vCPUs (Intel Xeon).", "r²SCAN single point (16 atoms, 480 k-points): 20 s on 16 vCPUs (AMD EPYC).", "Together these used 19 vCPU-minutes."]}}